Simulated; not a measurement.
{"property": "capture of carriers at a defect's level", "host": "crystalline InGaZnO₄, with Ga and Zn ordered in rows", "formula": "InGaZnO4", "space_group": "P2/m", "defect": "Al on a site of Ga next to an interstitial O", "symbol": "Al_Ga–O_i", "level": "(+2/+1)", "series": ["Capture at the levels of Al_Ga–O_i in crystalline InGaZnO₄, with Ga and Zn ordered in rows", "Capture at the (+2/+1) level of Al_Ga in crystalline InGaZnO₄, with Ga and Zn ordered in rows, alone and with a neighbouring defect", "Capture at the (+2/+1) level of O_i in crystalline InGaZnO₄, with Ga and Zn ordered in rows, alone and with a neighbouring defect"], "method": "Every value is calculated by DFT, and not measured, in our plane-wave PAW DFT code. Each is under its method's name: the screened hybrid HSE06; DD-r²SCAN, which is r²SCAN with a share of 1/ε∞ = 0.247 of unscreened exact exchange; the middle-range hybrid HISS; or plain r²SCAN, whose gap is too narrow. The cell has 168 sites, on r²SCAN's lattice, with one mean-value k-point and smooth cutoffs centred on 510 eV (HSE06 and HISS) and 540 eV (DD-r²SCAN and r²SCAN). Each charge's start came from a search of many sites, shapes and spins in r²SCAN and HSE06, on an earlier build. HSE06 relaxed those starts. To find two states that a downhill path joins, one charge's structure is then given the other charge and relaxed. Each method relaxed both states at those spins, and followed each along the line through the minima, with closed shells kept unpolarised. Lower electronic states were searched for at both minima's structures, and not at the other points. The points take a looser SCF tolerance than the default, which moved a test's energy by under 0.2 meV. Where the carrier leaves its orbital on the defect, the difference of the two curves is extended as a straight line. Levels have Kumagai and Oba's correction (Phys. Rev. B 89, 195205), and count from that method's own band edges. The ions beyond the cell are added, as a second vibration that a point charge displaces, to the relaxation energies, Huang–Rhys factors, light, barriers and cross-sections. Cross-sections follow Alkauskas, Yan and Van de Walle (Phys. Rev. B 90, 075202), on each method's anharmonic curves. All take HSE06's electron–phonon coupling with the bands within 26 meV of the edge, uncorrected for the cell's charge, and a point charge's Sommerfeld factor at HSE06's harmonic mean mass. That analysis is by our own code. There is no spin–orbit coupling, dispersion term, vibrational entropy or narrowing of the gap by vibrations.", "lab_check": {"result": "This kind missed most of the marks that were set before it was compared with measurements. Only its levels passed. The figures are HSE06's, mostly for Si, Ge and GaN, and no gate oxide or silicon nitride was checked.", "levels": "Passed in HSE06 and DD-r²SCAN, and missed in the other two. 55 of 57 were found, and missed by 0.13 eV on average (10% of the gap), and by up to 0.67. DD-r²SCAN's missed by 0.13, HISS's by 0.18 and r²SCAN's by 0.28. Differences within a host missed by 0.14 eV, which is 90% of their mean size, though those over 0.2 eV had the right sign in 93% of pairs. The only three in oxides (Ga₂O₃ and ZnO) were all about 0.4 eV too shallow (34 to 71% of their depth). HSE06's gaps of GaN and AlN are 8% too narrow, and the other hybrids' 5 to 16% too wide. Oxides' gaps may be further off.", "relaxation_energies": "Missed. 20 were too large by 0.17 eV on average (53% of the measured mean), as an offset and not a factor, and the other hybrids' were larger still. In GaN about 0.07 eV of that comes from how the measured ones are defined. Changes within a host were good to 28%, and those over 0.1 eV had the right sign in 96% of pairs. Ten phonon energies were 37% too low, largely as they leave out the ions beyond the cell.", "light": "Missed. All 16 energies were too low, by 0.45 eV on average (17%; DD-r²SCAN's missed by 12% and HISS's by 11%) and by up to 1.3 in ZnO, though changes over 0.2 eV within a host all had the right sign. Ten widths in GaN were within 11% on average, but their order was unreliable.", "cross_sections": "Missed badly. 30 of 44 got a value. The 16 that release under three times their relaxation energy were off by a median factor of 10, and by up to 10⁵. The other 14 were off by a median factor of about 6,000, and by up to 10¹⁰ or more, nearly all too low, as were all 7 at attractive centres.", "barriers": "Missed. The cross-sections' own had a value for only 11, which missed by 0.02 eV on average, or as much as their size. Of the 16 classical barriers on the curves, 8 were under 0.1 eV, and the rest were 0.12 to 2.3 eV. So a high barrier or a small cross-section here doesn't show that the real capture is slow."}, "known_error": "A random sample, of 69 levels of 25 defects, was repeated in HSE06 in a cell about twice as large, at one k-point. In gaps over 2 eV the levels moved by 0.3% of the gap on average, the relaxation energies by 1.5% of their mean and the barriers by 5% of theirs. In narrower gaps those were 1.3%, 7% and 27%, the last mostly in a few cases. Cross-sections typically moved under twofold, but at worst by over 10⁵ (in Ge). By the later, fuller set of those repeats, about one in nine distances between the minima, and one in seven Huang–Rhys factors, moved by 10% or more. Searching 26 crossings in all coordinates changed their barriers by about 20% of their mean, and lowered 5 by over 0.1 eV. In a small cell, VASP's HSE06 repeated 172 sums of the two relaxation energies to 0.3% of their mean in the wider gaps, and to 0.5% in the narrower. In one more it ended in another electronic state, and was 55% higher. A barrier that rests on an extended curve is rough. Searching 61 defects again, with three times the random moves, found a lower state at 7 of their 183 stable charges (4%).", "definitions": "Q is the mass-weighted distance along the straight line from the higher charge's minimum (x = 0) to the lower's (x = 1). A charge's relaxation energy is its energy at the other's structure above its own minimum. Its phonon energy is from the cell's curvature along Q about that minimum, and its Huang–Rhys factor counts the phonons in its relaxation. A barrier on the curves is the least classical energy at which the two states meet, with the carrier at its band's edge. Tunnelling or a crossing off the line can make a real activation energy far lower, and a repulsive centre's field adds to it. Marcus's is (released − λ)²/4λ, for the mean relaxation energy λ, where the two are within twofold. A capture is inverted if it releases more than the final charge's relaxation energy. Light's energies are vertical ones, between the level and that band's edge. They're given where they lie in the gap and both charges keep the carrier on the defect, and don't show that it glows. A width is at half height, for a Gaussian. It takes one vibration along the line for all those in the cell, and so is narrower than they would give wherever soft and stiff ones both take part. A cross-section is for direct capture by many phonons alone, into one final structure, and is the coefficient over √(3kT/m), with the density-of-states mass. It leaves out capture through excited or hydrogen-like states, other vibrations, Auger capture and light, so a real one can be far larger. The carrier is taken to be in its band, though many oxides trap holes by themselves. A host's atom between the sites, with an empty site beside it, has sometimes just swung aside by about 1 Å, with its bonds whole. A small v is a vacancy.", "notes_with_values_in_HSE06_unless_they_name_another_method": ["Some of these results are doubtful; see the notes after them."], "band_gap_eV": {"HSE06": 3.02, "DD-r²SCAN": 4.08, "HISS": 4.04, "r²SCAN": 1.79}, "level_above_valence_band_eV": {"HSE06": 0.44, "DD-r²SCAN": 0.85, "HISS": 0.94, "r²SCAN": -0.62}, "distance_between_the_minima_u½Å": {"HSE06": 9.08, "DD-r²SCAN": 9.02, "HISS": 8.99, "r²SCAN": 9.09}, "longest_move_of_an_atom_Å": {"HSE06": 0.9, "DD-r²SCAN": 0.9, "HISS": 0.92, "r²SCAN": 0.87}, "part_of_each_relaxation_energy_from_ions_beyond_the_cell_eV": 0.26, "states": [{"charge": 2, "net_spin_μB": 0, "structure_in_HSE06": "One O lies between the sites, with 2 O at 1.41 to 1.43 Å and 1 In at 2.30 Å. One Al lies 0.45 Å from a 5-fold site of Ga, with 5 O at 1.77 to 1.99 Å. Those two atoms are 2.36 Å apart. Of the host's other atoms, these have drawn together: In–O from 3.38 to 2.43 Å.", "relaxation_is_a_rough_one_from_an_extended_curve_in": "HSE06, DD-r²SCAN and r²SCAN", "relaxation_energy_eV": {"HSE06": 2.21, "DD-r²SCAN": 2.65, "HISS": 2.52, "r²SCAN": 0.78}, "phonon_energy_meV": {"HSE06": 42, "DD-r²SCAN": 44, "HISS": 47, "r²SCAN": 36}, "Huang_Rhys_factor": {"HSE06": 50.0, "DD-r²SCAN": 58.0, "HISS": 51.0, "r²SCAN": 18.0}}, {"charge": 1, "net_spin_μB": 1, "structure_in_HSE06": "One Al lies 0.43 Å from a 5-fold site of Ga, with 5 O at 1.81 to 1.95 Å. One O lies 0.72 Å from a 4-fold site of O, with 1 O at 1.30 Å and 2 In at 2.27 to 2.28 Å. Those two atoms are 2.53 Å apart. Of the host's other atoms, these have drawn apart: O–In from 2.21 to 3.01 Å.", "relaxation_is_a_rough_one_from_an_extended_curve_in": "HSE06, DD-r²SCAN, HISS and r²SCAN", "relaxation_energy_eV": {"HSE06": 4.42, "DD-r²SCAN": 4.71, "HISS": 5.03, "r²SCAN": 3.7}, "phonon_energy_meV": {"HSE06": 32, "DD-r²SCAN": 32, "HISS": 33, "r²SCAN": 30}, "Huang_Rhys_factor": {"HSE06": 140.0, "DD-r²SCAN": 140.0, "HISS": 150.0, "r²SCAN": 120.0}}], "electron_capture": {"reaction": "Al_Ga–O_i(+2) + e⁻ → Al_Ga–O_i(+1)", "centre": "attractive", "energy_released_eV": {"HSE06": 2.58, "DD-r²SCAN": 3.23, "HISS": 3.1, "r²SCAN": 2.41}, "barrier_rests_on_an_extended_curve_in": "HSE06, HISS and r²SCAN", "barrier_on_the_curves_eV": {"HSE06": "0.2 to 0.4, by where the extension begins", "HISS": "0.2 to 0.4, by where the extension begins", "r²SCAN": "0.1 to 0.2, by where the extension begins"}, "Marcus's_barrier_eV": {"DD-r²SCAN": 0.01, "HISS": 0.03}, "no_cross_section": "No usable electron–phonon coupling was obtained."}, "hole_capture": {"reaction": "Al_Ga–O_i(+1) + h⁺ → Al_Ga–O_i(+2)", "centre": "repulsive", "energy_released_eV": {"HSE06": 0.44, "DD-r²SCAN": 0.85, "HISS": 0.94, "r²SCAN": -0.62}, "Marcus's_barrier_eV": {"DD-r²SCAN": 0.54, "HISS": 0.53}, "no_cross_section": "No usable electron–phonon coupling was obtained."}, "agreement_between_methods": {"the_level_lies": {"in the gap's lower half": "HSE06, DD-r²SCAN and HISS", "outside the gap": "r²SCAN"}, "the_electron's_capture_is": {"not inverted": "HSE06, DD-r²SCAN, HISS and r²SCAN"}, "the_hole's_capture_is": {"not inverted": "HSE06, DD-r²SCAN, HISS and r²SCAN"}, "range_of_λ_among_the_hybrids_as_percent_of_its_mean": 13}, "atoms_in_HSE06": {"orbital_that_takes_the_carrier": "By Löwdin's projections at x = 0.5 and one k-point, which can make like atoms differ, it has 32% on O1 (mostly p), 30% on O3 (mostly p) and 19% on O2 (mostly p), and 1% on the half of the atoms that is furthest from the defect.", "bonds_and_near_distances_that_change_most_Å_from_+2_to_+1": ["O3–O1 1.430 → 2.421", "Ga1–O3 3.009 → 2.058", "In1–O9 2.429 → 3.152", "O9–Ga2 2.788 → 2.222", "O2–Al1 1.995 → 2.528", "O1–Al1 2.363 → 1.952"], "columns": "atom | place at x = 0, in Å from the defect's middle | move to x = 1, in Å | moments at x = 0 and 1, in μB | Bader charges likewise", "nearest_atoms": ["Al1 | 0.66 0.15 0.97 | -0.35 -0.18 0.10 | 0.00 0.01 | 2.57 2.57", "O1 | -0.66 -0.15 -0.97 | 0.63 -0.07 0.12 | 0.00 0.46 | -0.15 -0.46", "O2 | 0.71 0.17 -1.03 | 0.30 0.21 -0.30 | 0.00 0.41 | -0.72 -0.42", "O3 | -0.88 -0.69 0.34 | -0.37 -0.24 0.78 | 0.00 0.01 | -0.78 -1.45", "O4 | 2.08 -0.92 0.96 | -0.19 -0.01 -0.06 | 0.00 0.00 | -1.48 -1.47", "O5 | 0.43 1.92 0.94 | -0.11 -0.13 -0.03 | 0.00 0.00 | -1.48 -1.47", "O6 | 0.31 -0.04 2.75 | 0.02 0.03 0.16 | 0.00 0.00 | -1.46 -1.46", "In1 | -1.48 -1.07 -2.92 | 0.09 0.06 0.31 | 0.00 0.00 | 1.99 1.98", "O7 | -3.04 -0.06 -1.53 | 0.10 0.02 0.07 | 0.00 0.00 | -1.29 -1.30", "O8 | -1.20 0.99 -3.38 | 0.01 -0.04 -0.04 | 0.00 0.00 | -1.29 -1.30", "Zn1 | -3.03 0.07 0.43 | 0.11 -0.09 0.11 | 0.00 0.00 | 1.36 1.36", "Ga1 | -1.23 -0.92 3.32 | -0.07 -0.04 -0.14 | 0.00 0.00 | 1.96 2.00", "O9 | -1.40 -1.01 -5.34 | 0.04 0.03 -0.42 | 0.00 0.00 | -1.35 -1.34", "Ga2 | -1.32 -0.95 -8.13 | 0.00 0.00 0.15 | 0.00 0.00 | 1.97 1.99"]}, "curves_in_HSE06": {"columns": "x | Q in u½Å | the cell's energy in eV above its own minimum, of Al_Ga–O_i(+2) | of Al_Ga–O_i(+1). Brackets mark a point that the curve leaves out, as one charge's electrons are changing their state there or before it, and a dash one that wasn't obtained.", "points": ["-0.31 | -2.84 | 2.625 | (5.566)", "-0.24 | -2.19 | 1.427 | (4.372)", "-0.17 | -1.52 | 0.624 | (3.573)", "-0.11 | -0.98 | 0.241 | (3.193)", "0.00 | 0.00 | 0.000 | (2.955)", "0.12 | 1.14 | 0.215 | (3.092)", "0.25 | 2.27 | 0.656 | 2.356", "0.38 | 3.41 | 1.101 | 1.728", "0.50 | 4.54 | 1.447 | 1.288", "0.62 | 5.68 | 1.660 | 0.927", "0.75 | 6.81 | 1.682 | 0.531", "0.88 | 7.95 | (1.593) | 0.145", "1.00 | 9.08 | (1.523) | 0.000", "1.12 | 10.22 | (1.654) | 0.162", "1.24 | 11.24 | (2.061) | 0.625", "1.35 | 12.22 | (2.806) | 1.435", "1.45 | 13.17 | (3.954) | 2.648"]}, "host_crystal": {"primitive_cell_Å": ["6.6346 0.0248 0.0275", "-1.6479 2.8543 0.0000", "1.6985 0.9806 8.6074"], "supercell_matrix": [[-2, -3, 1], [0, 3, -1], [-1, -3, -1]], "nearest_image_Å": 13.2, "means_over_directions_in_r²SCAN": {"optical_permittivity": 4.05, "static_permittivity": 11.9, "mean_longitudinal_optical_phonon_meV": 70}, "masses_of_one_band_and_valley_in_HSE06": {"electron": {"density_of_states": 0.25, "harmonic_mean": 0.25}, "hole": {"density_of_states": 2.1, "harmonic_mean": 1.7}}}, "notes_on_the_results": {"notes_with_values_in_HSE06_unless_they_name_another_method": ["At the other charge's structure Al_Ga–O_i(+2) has a lower electronic state than the one whose values are given: by 1.00 eV in HISS (net spin 2 μB).", "When the lowest Al_Ga–O_i(+2) was given an electron, a carrier stayed spread over the cell as it relaxed.", "In HSE06, DD-r²SCAN and HISS an atom moves by over 0.6 Å, so one straight vibration describes the change only roughly.", "In DD-r²SCAN, HISS and r²SCAN the carrier changes its orbital on the defect between the minima. The curves keep to one orbital, so barriers beyond that change are less sure.", "In HISS the relaxation energy of Al_Ga–O_i(+2) is from a calculated point that the curves leave out, where the carrier has partly spread. The extended curve passes above it, at 3.07 eV, since the spreading lowers that point and the extension can overshoot.", "In r²SCAN the level lies outside the gap, so one of the two charges would give up its carrier to a band.", "In r²SCAN a curve has a hump between the minima, so the straight line is a poor path, and its barriers, phonon energies and cross-sections may be far off."]}, "run_times": ["HSE06 relaxation and search for lower electronic states in our DFT code, 4 runs (169 atoms): 27 to 80 s each on one H100.", "HSE06 in our DFT code: both charges' relaxations, the points of both curves, and the searches for lower electronic states (169 atoms): 409 s on one H100.", "HSE06 relaxation of the perfect supercell, and band edges in the primitive cell, in our DFT code (168 atoms): 20 s on one H200.", "DD-r²SCAN in our DFT code: both charges' relaxations, the points of both curves, and the searches for lower electronic states (169 atoms): 547 s on one H100.", "DD-r²SCAN relaxation of the perfect supercell, and band edges in the primitive cell, in our DFT code (168 atoms): 27 s on one H200.", "HISS in our DFT code: both charges' relaxations, the points of both curves, and the searches for lower electronic states (169 atoms): 513 s on one H100.", "HISS relaxation of the perfect supercell, and band edges in the primitive cell, in our DFT code (168 atoms): 41 s on one H200.", "r²SCAN in our DFT code: both charges' relaxations, the points of both curves, and the searches for lower electronic states (169 atoms): 1,583 s on 32 vCPUs (Intel Xeon 6975P-C).", "r²SCAN relaxation of the perfect supercell, and band edges in the primitive cell, in our DFT code (168 atoms): 18 s on 32 vCPUs (AMD EPYC)."]}